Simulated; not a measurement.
{"formula": "CsLiZrSe3", "space_group": "P2_1/m", "property": "effective masses", "method": {"name": "r²SCAN+rVV10 without spin–orbit coupling or phonons, as the bare bands' conductivity masses, averaged over each edge's carriers at 300 K", "program": "The DFT code and BoltzTraP2 26.3.1", "known_error": "In our tests against HSE06 with spin–orbit coupling, r²SCAN's mean masses were 8% off for the electrons of 12 semiconductors and 13% off for the holes of nine, which were mostly too light."}, "notes": ["A carrier's mass is the harmonic mean over directions.", "The distance to the next band is the least at one k-point, among the states within 0.1 eV of the edge.", "Values are capped at 50 mₑ. A heavier mass is only rough, and the interpolation's noise can make it far too light.", "Coordinates of k are in the reciprocal axes of the conventional cell.", "The remaining notes are on the crystal's structure and ground state.", "The gap in r²SCAN+rVV10 is typically 20 to 30% too narrow, by our tests."], "caution": "The crystal's structure or ground state is in some doubt; see the notes after the results.", "values": {"electron_mass_mₑ": 0.96, "electron_masses_by_direction_mₑ": {"along b": 0.35, "along a": 3.7, "normal to the ab plane": "over 50"}, "electron_density_of_states_mass_mₑ": 2.4, "effective_density_of_conduction_states_at_300_K_per_cm3": 9.1e+19, "conduction_bottom_at": "zone-boundary point k = (0, 0, 0.5)", "distance_to_the_next_conduction_band_eV": 0.22, "hole_mass_mₑ": 0.98, "hole_masses_by_direction_mₑ": {"along [101]": 0.56, "along b": 0.82, "at 4° from [10−1]": 23}, "hole_density_of_states_mass_mₑ": 2.7, "effective_density_of_valence_states_at_300_K_per_cm3": 1.1e+20, "valence_top_at": "Γ", "distance_to_the_next_valence_band_eV": 0.0}, "structure": {"cell": {"a": 9.259, "b": 4.002, "c": 9.957, "beta": 112.36}, "sites": [["Cs", "2e", 0.2284, 0.25, 0.265], ["Li", "2e", 0.0753, 0.25, 0.6034], ["Zr", "2e", 0.6806, 0.25, 0.1532], ["Se", "2e", 0.1333, 0.25, 0.871], ["Se", "2e", 0.5255, 0.25, 0.8549], ["Se", "2e", 0.7848, 0.25, 0.4356]], "relaxed_in": "r²SCAN+rVV10", "starting_structure": "a calculated one from the Alexandria database"}, "ground_state": {"method": "r²SCAN+rVV10", "program": "dft", "energy_above_hull_meV_per_atom": 7, "magnetic_order": "none"}, "notes_on_the_results": {"notes": ["Electrons, whose edge lies at the zone-boundary point k = (0, 0, 0.5): 0.35 mₑ along b, 3.71 along a and 96 normal to the ab plane, with a harmonic mean of 0.96. Their density-of-states mass, with all bands and valleys, is 2.36 mₑ. At the edge's own wavevector, the next band lies 0.27 eV higher. Among the states within 0.1 eV of the edge, that vertical distance falls to about 0.22 eV.", "The remaining notes are on the crystal's structure and ground state.", "The crystal lies 7 meV per atom above another structure of this formula, one from OQMD in space group Cmcm."]}, "run_times": {"this_property": ["r²SCAN+rVV10 single point with band energies, 6 runs (12 atoms, 32 k-points): from 7 s (bands at 52 k-points) to 23 s (bands at 320 k-points) on 16 vCPUs (AMD EPYC), summing to 88 s.", "r²SCAN+rVV10 single point with band energies (12 atoms, 32 k-points, bands at 1 k-point): 8 s on 4 vCPUs (AMD EPYC).", "BoltzTraP2, band interpolation and Boltzmann transport (12 atoms, 6 bands, 740 irreducible k-points): 30 s on 4 vCPUs (AMD EPYC).", "Together these used 26 vCPU-minutes."]}}